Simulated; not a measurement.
{"formula": "BaY2O4", "space_group": "Pnma", "property": "point defect", "of": {"defect": "Ho on Y's site", "site": ["Y", "4c", 0.078, 0.25, 0.8911]}, "method": {"name": "r²SCAN supercell at one k-point, searched from several starting structures in PBEsol, corrected for its size, and set against HSE06's band edges, with the energies of the states that are stable or nearly so from a larger supercell of 168 atoms, with the 4f electrons of Ho held in the core, as many as Ho³⁺ has", "program": "VASP 6.6.1, with our DFT code for the band edges and the permittivity, and pydefect 0.10.1 for the correction", "known_error": "This sort of defect wasn't checked systematically, but donors' levels deeper than 0.1 eV were 0.4 eV from measured ones on average, and anion vacancies' 0.6 eV; any level at which the 4f shell of Ho gains or loses an electron is missing, and so is any charge that needs one; formation energies were 0.5 eV off for Schottky and Frenkel pairs, nearly all in halides, and a like calculation of neutral oxygen vacancies was 0.8 eV off; those tests had no larger supercell."}, "notes": ["The 4f electrons of Ho are held in the core, so any band edge, level or trapping that they would bring is left out.", "O₂ is taken as no richer than at 1000 K and 1 bar, and all else is at 0 K.", "An electron that might trap itself beside it wasn't sought. Only the nearest neighbours are listed, so longer bonds may be left out. An element's sites are numbered in the order in which the structure lists them. HSE06 often makes so wide a gap too narrow, by a few tenths of an eV or, in the widest, by over 2 eV, so levels may lie further from one edge or both than is given, and one just inside the true gap may be missed. The edges' error also passes into the formation energies of charged states, and of those with a shallow or localised carrier.", "The remaining notes are on the crystal's structure and ground state.", "The gap in r²SCAN is typically 20 to 30% too narrow, by our tests."], "caution": "Some of these results are doubtful; see the notes after them.", "structure": {"cell": {"a": 10.412, "b": 3.455, "c": 12.127}, "sites": [["Ba", "4c", 0.2468, 0.25, 0.1491], ["Y", "4c", 0.0735, 0.25, 0.3889], ["Y", "4c", 0.078, 0.25, 0.8911], ["O", "4c", 0.0709, 0.25, 0.5742], ["O", "4c", 0.2906, 0.25, 0.8405], ["O", "4c", 0.384, 0.25, 0.5183], ["O", "4c", 0.4813, 0.25, 0.283]], "relaxed_in": "r²SCAN", "starting_structure": "a calculated one from the Materials Project"}, "values": {"host_band_gap_eV": 4.84, "stable_charges": [0], "transition_levels": [], "formation_energy_with_fermi_level_at_valence_band_top_eV": {"0": 0.09}, "formation_energy_with_fermi_level_in_mid_gap_eV": 0.09, "growth_for_these_energies": {"favours_the_defect": "most", "chemical_potentials_from_elements_at_0_K_eV": {"Ho": -1.26, "Y": -1.08}, "in_equilibrium_with": ["solid BaHo₂O₄ from the Materials Project"]}}, "ground_state": {"method": "r²SCAN", "program": "our DFT code", "energy_above_hull_meV_per_atom": 0, "magnetic_order": "none"}, "notes_on_the_results": {"notes": ["Charges from +2 to −2 were calculated, in a supercell of 84 atoms whose images lie 10.4 Å apart. There, at one mean-value k-point, away from Γ, VASP relaxed 67 defect structures with PBEsol, and then, with r²SCAN, the best at each charge that the defect held. A relaxation stops, often at its first step in the second functional, once it is predicted to gain under 4 meV more in the first or 8 meV in the second, and that gain is counted. One that runs out of steps may have up to 50 meV left. The size correction (after Kumagai and Oba) uses a static permittivity of 17.5 to 18.7 by axis. Each of two sites of Y had its own search through the charges. The numbers here are for the site Y2, on which the defect costs least in r²SCAN, to within 0.1 eV, in mid-gap.", "Aligned by the mean electrostatic potential, HSE06's valence-band top lies 0.76 eV below r²SCAN's, and its conduction-band bottom 0.27 eV above r²SCAN's, whose gap is 3.81 eV with the supercell's settings. Unless it is said below, a deep level stays put while those edges move, so its depth changes by that edge's shift.", "With r²SCAN, VASP also relaxed the states that are stable or nearly so in a larger supercell, of 168 atoms whose images lie 14.7 Å apart, and corrected them likewise. That changed their energies by −0.01 eV at +2, 0.00 eV at +1 with the hole trapped and 0.00 eV at 0. The results include those changes, while the structures, the relaxation that follows a capture and any other state's energy are the first cell's. Counting from the valence-band top, the first cell alone gave (+1/0) at 0.49 eV. Not all of that is settled.", "At a charge of 0, it has 6 O at 2.24 to 2.34 Å, where Y had 6 O at 2.25 to 2.35 Å. At a charge of +1 the defect has the localised hole. It is shared by two O, which close from 2.89 to 2.57 Å and hold 43% and 36% of its orbital.", "At a charge of +2 it or the atoms near it can rearrange, but the best such structure that was found misses being stable by 0.16 eV where it comes nearest: it has 6 O at 2.13 to 2.36 Å, where Y had 6 O at 2.25 to 2.35 Å, and lies 0.4 Å off the site, and 2 O atoms have moved 0.7 Å off their sites, and two O have formed a bond of 1.55 Å.", "The following capture's numbers are only for information, and aren't settled, since the energy of one of its two charges isn't. At a charge of +1 the defect can capture an electron from the conduction-band bottom, which frees 4.35 eV. The atoms then move, by 2.7 amu^½ Å in mass-weighted distance, and give 1.02 eV to phonons, so the emission peaks at 3.33 eV. Of that relaxation, 0.30 eV is the correction for the cell's size, mostly for the ions' polarisation beyond it. The motion and its forces are only those within the cell. By the forces that set off that motion, the phonons' mean energy is 48 meV, and so the Huang–Rhys factor is 21. That makes the band 0.52 eV wide at half its height in the cold, and 0.61 eV at 300 K. The two states' parabolas cross 2.7 eV up, which is the classical barrier to capture without light. Any error in HSE06's gap passes into these energies.", "The levels on the other site are only for information, and are from r²SCAN's energies in the first supercell, counted from HSE06's valence-band top. On Y1 it costs 0.01 eV more in mid-gap, and has (+1/0) at 0.49 eV.", "A hole traps itself beside it by 0.49 eV, and in the perfect crystal by 0.46 eV, so the defect hardly binds it, and the energy and levels at a charge of +1 aren't counted.", "These numbers aren't settled, and are only for information. With the Fermi level at the valence-band top, the formation energy came out at −0.23 eV at a charge of +2 and −0.40 eV at +1. A localised carrier's energy is from an orbital of the distorted cell without it, and moves with its band edge from r²SCAN to HSE06. Counted from the valence-band top, the runs put the level (+1/0) at 0.49 eV.", "The remaining notes are on the crystal's structure and ground state.", "Learned potentials relaxed some other structures of this formula and put them higher, and DFT didn't calculate them, so one may still be lower."]}, "run_times": {"this_property": ["Our DFT code, r²SCAN single point (28 atoms, 24 k-points): 22 s on 4 vCPUs (Intel Xeon 6975P-C).", "Our DFT code, HSE06 single point with band energies (28 atoms, 12 k-points, bands at 4 k-points): 2.0 min on 16 vCPUs (AMD EPYC).", "Our DFT code, r²SCAN single point with band energies (28 atoms, 48 k-points, bands at 4 k-points): 22 s on 4 vCPUs (Intel Xeon 6975P-C).", "Our DFT code, r²SCAN DFPT Γ-point phonons, permittivity and Born charges with their ground state (28 atoms, 24 k-points, further k-points of its own for the field's response): 56 s on 16 vCPUs (AMD EPYC).", "pydefect, finite-size charge corrections, 76 runs: 2 to 5 s each on 4 vCPUs, summing to 3.5 min.", "Its runs, timed or not, include those on the perfect crystal, and any on an element, but not those behind its hull of competing phases."]}}